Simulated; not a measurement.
{"formula": "PaPdPN", "space_group": "P4/nmm", "property": "Bader charges", "method": {"name": "r²SCAN, with Bader's analysis of the density", "program": "our DFT code", "known_error": "In our tests on over 100 crystals, our DFT code's and VASP's mean charges of an element differed by 0.01 e in the median, and by about 0.3 e at most, in perchlorates, where our DFT code's match a calculation with all the electrons."}, "notes": ["A Bader charge is not an oxidation state: in a salt it's usually smaller, and in an alloy it also counts how the atoms share the space.", "Our own script averages the atoms' charges, and gives any maximum of the density on a bond between two like atoms of a non-metal or metalloid to those atoms.", "Electrons between the atoms, as in an electride, count as an atom's unless the density has a maximum there.", "The values leave out spin–orbit coupling.", "The remaining notes are on the crystal's structure and ground state.", "Few compounds of Pa have been made, so a missing competing phase is likelier than usual.", "DFT can miss strong correlation in the 5f bands of protactinium, so the real states at the Fermi level may be quite different."], "caution": "The crystal's structure or ground state is in some doubt; see the notes after the results.", "values": {"mean_charges_e": {"Pa": 2.36, "Pd": -0.18, "P": -0.66, "N": -1.53}, "mean_basin_volumes_Å3": {"Pa": 17.5, "Pd": 15.8, "P": 17.8, "N": 11.4}}, "structure": {"origin_choice": 2, "cell": {"a": 3.925, "c": 8.118}, "sites": [["Pa", "2c", 0.25, 0.25, 0.3539], ["Pd", "2a", 0.75, 0.25, 0], ["P", "2c", 0.25, 0.25, 0.8222], ["N", "2b", 0.75, 0.25, 0.5]], "relaxed_in": "r²SCAN", "starting_structure": "a calculated one from the Alexandria database"}, "ground_state": {"method": "r²SCAN", "program": "our DFT code", "energy_above_hull_meV_per_atom": 3, "magnetic_order": "antiferromagnetic", "kind_of_order_is_decided_in_this_method": false}, "notes_on_the_results": {"notes": ["The remaining notes are on the crystal's structure and ground state.", "The magnetic order is undecided, since the lowest states are too close to rank with confidence. DFT often gives a metal weak moments that the real one lacks, so this one's may not be real."]}, "run_times": {"this_property": ["Our DFT code, r²SCAN single point with Bader charges (16 atoms, 392 k-points, spin-polarised): 57 s on 16 vCPUs (Intel Xeon)."]}}